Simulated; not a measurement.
{"formula": "SrLa2Ta2N6", "space_group": "I4/mmm", "property": "surface energy and band edges", "of": {"face": "(0 0 1)", "termination": "half a plane of Sr, with 2 N at 1.82 Å beneath it as cut"}, "method": {"name": "r²SCAN on a slab, with HSE06 for the band edges that are marked so", "program": "dft", "known_error": "In our tests on ten faces, ionisation energies were on average 0.4 eV off in HSE06 and 0.8 in r²SCAN, and up to 1.1 and 1.7 too low (MgO), and seven faces' affinities 0.3 and 0.4 eV off on average, and up to 0.9 and 1.2; the surface energy is untested."}, "notes": ["Those differ slightly, which adds to the error of any difference between the runs, and can by itself fail a check.", "The band edges are the crystal's own, and leave out the face's states in the gap.", "The cut leaves half of one plane on each side, and a face that ends in a whole plane can have very different values.", "The cut breaks 24.0 Sr–N (2.74 Å) bonds per nm², for the two new faces together.", "The slab is bare and stoichiometric. A learned potential (PET-OMat) chose its cut and starting positions, from which r²SCAN relaxed it, with its middle held. A reconstruction may have been missed.", "The values leave out spin–orbit coupling."], "caution": "Some of these results are doubtful; see the notes after them.", "values": {"surface_energy_J_per_m2": 1.07, "ionisation_energy_eV": 1.24, "electron_affinity_eV": 0.88, "ionisation_energy_hse06_eV": 1.28, "electron_affinity_hse06_eV": 0.44, "gap_at_face_eV": 0.12, "empty_surface_states_below_conduction_bottom_eV": 0.23, "tensile_surface_stress_averaged_over_directions_N_per_m": -0.3, "outer_atoms_move_out_from_slab_middle_A": {"Sr": -0.3}}, "structure": {"cell": {"a": 4.079, "c": 20.369}, "sites": [["Sr", "2a", 0, 0, 0], ["La", "4e", 0, 0, 0.1794], ["Ta", "4e", 0, 0, 0.3957], ["N", "4e", 0, 0, 0.3021], ["N", "8g", 0, 0.5, 0.0895]], "relaxed_in": "r²SCAN", "starting_structure": "a calculated one, made by putting other elements into a structure from the Materials Project or the Crystallography Open Database and relaxing it with the learned potential PET-OMat", "slab": {"atoms": 66, "thickness_A": 30.6, "surface_cell": {"a": 4.08, "b": 8.16, "gamma": 90.0}}}, "ground_state": {"method": "r²SCAN", "program": "dft", "energy_above_hull_meV_per_atom": 0, "magnetic_order": "none"}, "notes_on_the_results": {"notes": ["The ionisation energy lies outside the usual range, so it may be wrong.", "The lowest of the face's empty states lies only 1.11 eV under the vacuum level, and so may reach well outside the face.", "HSE06 was run on a mesh that is coarse for a slab with no gap, so its band edges are less sure.", "Another cut of this face gives 0.99 J/m².", "The remaining notes are on the crystal's structure and ground state.", "In r²SCAN, a gap as narrow as this crystal's is often half the real one, or less."]}, "run_times": {"this_property": ["The learned potential PET-OMat, first guess at the structure, which DFT may not use (11 atoms): 15 s on 4 vCPUs (AMD EPYC).", "The learned potential PET-OMat, screening and relaxations of candidate slabs, 3 runs (at most 128 atoms): from 86 s (1 face) to 5.1 min (13 faces) on 16 vCPUs, summing to 8.1 min.", "r²SCAN relaxation in a fixed cell, 3 runs (18 k-points, cell with vacuum): from 23 s (33 atoms, 7 steps) to 48 s (44 atoms, 6 steps) on 16 vCPUs, summing to 1.8 min.", "r²SCAN relaxation in a fixed cell (44 atoms, 45 k-points, cell with vacuum, 2 steps): 4 s on one H100 GPU.", "r²SCAN single point, 6 runs: from 21 s (11 atoms, 189 k-points) to 1.9 min (22 atoms, 686 k-points) on 4 vCPUs, summing to 5.5 min.", "r²SCAN relaxation in a fixed cell, 5 runs (cell with vacuum): from 31 s (33 atoms, 12 k-points, 7 steps) to 2.1 min (66 atoms, 45 k-points, 5 steps) on 16 vCPUs, summing to 5.4 min.", "r²SCAN single point, 4 runs (cell with vacuum): from 22 s to 40 s (both of those: 55 atoms, 21 k-points) on 16 vCPUs (AMD EPYC), summing to 2.1 min.", "r²SCAN single point, 3 runs (8 k-points, cell with vacuum): from 28 s to 46 s (both of those: 33 atoms) on 4 vCPUs (AMD EPYC), summing to 1.9 min.", "r²SCAN single point with band energies, 3 runs (cell with vacuum): from 69 s to 82 s (both of those: 55 atoms, 21 k-points, bands at 24 k-points) on 16 vCPUs (AMD EPYC), summing to 3.9 min.", "r²SCAN single point with band energies (11 atoms, 147 k-points, bands at 1 k-point): 8 s on 4 vCPUs (AMD EPYC).", "HSE06 single point with band energies (11 atoms, 147 k-points, bands at 2 k-points): 21 s on 16 vCPUs (AMD EPYC).", "HSE06 single point (11 atoms, 147 k-points): 32 s on 16 vCPUs (AMD EPYC).", "HSE06 single point, 4 runs (cell with vacuum): from 69 s (33 atoms, 8 k-points) to 1.8 min (44 atoms, 8 k-points) on 16 vCPUs (AMD EPYC), summing to 5.9 min.", "r²SCAN single point, 3 runs (cell with vacuum): from 22 s (44 atoms, 15 k-points) to 4.5 min (66 atoms, 98 k-points) on 16 vCPUs (AMD EPYC), summing to 6.5 min.", "r²SCAN single point with band energies (66 atoms, 98 k-points, bands at 26 k-points, cell with vacuum): 7.2 min on 16 vCPUs (AMD EPYC).", "Together these used 12 vCPU-hours and 4 s of an H100.", "These runs were for 4 cuts of its faces together."]}}